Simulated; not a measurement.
{"formula": "KPuF4", "space_group": "P4/mmm", "property": "relaxed structure and formation energy", "method": {"name": "r²SCAN+U (U = 1 eV on Pu)", "program": "dft", "known_error": "On 18 oxides and halides of Np and Pu in our tests, each left out of the fit of its elements' energies, it missed measured formation enthalpies by 0.04 eV per atom on average, but, partly against estimated enthalpies, it put some halides 0.05 to 0.27 too low."}, "notes": ["A learned potential took the relaxation's first steps, and DFT finished it. No distortion of lower symmetry was looked for, except any that an order of spins or orbitals brings, so the crystal may be unstable against one.", "The values with spin–orbit coupling rest on a further run, with no atom moved and the spins started along c. All the others leave it out.", "The hull is built from a list of measured and predicted phases of these elements, in the same method. Most of those were relaxed by a learned potential and then loosely by DFT, which in a few left the potential's cell as it was.", "The energies of the metals with a U, and of O₂, F₂ and Cl₂, each have a shift that is fitted to measured formation enthalpies.", "The density takes Pu's mass number as 244.", "The formation energy is relative to bcc K, Pu's fitted energy and F₂'s fitted energy.", "The moments on plutonium are the spins alone, without the orbital moment, which opposes the spin and is usually as large or larger. The real moments on plutonium, and their order, may be quite different, or they may vanish. With five 5f electrons plutonium's real moment is about 1 μB at most, and with six it is zero, so a larger spin here doesn't mean a larger real moment.", "Plutonium has no stable isotope, so this crystal is radioactive.", "Its gap is called direct or indirect in the zone of the magnetic cell, which is twice as large as the crystal's primitive cell and folds its bands.", "The formation energy isn't corrected for spin–orbit coupling.", "In our tests on NpO₂ and PuO₂, the gap in r²SCAN+U was 0.9 to 1.4 eV too narrow (against the measured gaps in McCleskey et al., J. Appl. Phys. 113, 013515, 2013).", "With spin–orbit coupling a gap in r²SCAN+U is usually too narrow, so it needn't be nearer the real one than the gap without.", "r²SCAN+U can choose the wrong magnetic order, or give one to a crystal that really has none."], "caution": "Some of these results are doubtful; see the notes after them.", "structure": {"cell": {"a": 4.015, "c": 6.171}, "sites": [["K", "1a", 0, 0, 0], ["Pu", "1d", 0.5, 0.5, 0.5], ["F", "4i", 0, 0.5, 0.2862]], "relaxed_in": "r²SCAN+U (U = 1 eV on Pu)", "before_relaxation": {"source": "a calculated one, made by putting other elements into a structure from the Materials Project or the Crystallography Open Database and relaxing it with the learned potential PET-OMat", "space_group": "P4/mmm", "cell": {"a": 4.064, "c": 6.218}, "sites": [["K", "1a", 0, 0, 0], ["Pu", "1d", 0.5, 0.5, 0.5], ["F", "4i", 0, 0.5, 0.289]]}}, "values": {"formation_energy_eV_per_atom": -3.832, "energy_above_hull_meV_per_atom": 0, "band_gap_eV": 2.01, "gap_is_direct": true, "least_direct_gap_eV": 2.01, "density_g_per_cm3": 6.0, "volume_Å3_per_atom": 16.58, "magnetic_order": "antiferromagnetic", "kind_of_order_is_decided_in_this_method": true, "net_moment_μB_per_formula_unit": 0.0, "band_gap_with_spin_orbit_eV": 1.86, "dimensions_of_bonding": 3, "is_polar": false, "nearest_neighbours_Å": {"Pu–F": 2.4, "K–F": 2.67}, "neighbours": {"K": "8 F at 2.67 Å [distorted KF₈ cube]", "Pu": "8 F at 2.40 Å [PuF₈ cube]", "F": "2 Pu at 2.40 Å (113° apart) and 2 K at 2.67 Å"}, "lowest_mixture_of_other_formulas": [{"formula": "K2PuF5", "space_group": "Pnma", "share_of_atoms": 0.667, "formation_energy_eV_per_atom": -3.605, "structure_is_from": "Alexandria"}, {"formula": "PuF3", "space_group": "P6_3cm", "share_of_atoms": 0.333, "formation_energy_eV_per_atom": -4.229, "structure_is_by_analogy": true}], "energy_above_that_mixture_meV_per_atom": -19}, "notes_on_the_results": {"notes": ["Through its 8 F, Pu shares edges with 4 Pu. That count leaves out K.", "Another structure of this formula, one built by analogy with a form of KCeF₄, in space group Pnma, lies 2 meV per atom above the crystal, which counts as a tie, and its volume is about 8% smaller.", "An order of the f orbitals strains the crystal by up to 1.2% and shifts atoms by up to 0.05 Å, which is averaged out in the structure that is given. Before that averaging, Pu has 8 F (2 at 2.37, 4 at 2.41 and 2 at 2.43 Å).", "Occupations of the f shells' natural orbitals, out of 1 for each spin, with U = 1 eV on Pu: Pu, majority 0.99 × 5, 0.07, 0.03 and minority 0.05, 0.02 × 6. These 5f orbitals are found without spin–orbit coupling, which would mix them, so the real states are combinations of them.", "The electrons with a U may settle in several states, and this is the lowest that a search found in this cell. The orbitals with a U have less symmetry than the starting structure, and the atoms were free to follow. An order of f orbitals can distort a crystal far more here than it really does."]}, "run_times": {"relaxation_and_ground_state": ["r²SCAN+U single point, 22 runs (spin-polarised): from 17 s (6 atoms, 96 k-points) to 34 s (6 atoms, 90 k-points) on 4 vCPUs (Intel Xeon), summing to 8.9 min.", "r²SCAN+U search for the lowest filling of the orbitals, 3 runs (spin-polarised, light settings): from 17 s (12 atoms, 18 k-points) to 90 s (6 atoms, 32 k-points) on 4 vCPUs (Intel Xeon), summing to 2.3 min.", "r²SCAN+U relaxation, 3 runs (6 atoms, spin-polarised): from 69 s (90 k-points, 3 steps) to 3.3 min (90 k-points, 10 steps) on 4 vCPUs (Intel Xeon), summing to 6.2 min.", "r²SCAN+U relaxation, 3 runs (spin-polarised): from 45 s (6 atoms, 384 k-points, 2 steps) to 2.1 min (12 atoms, 192 k-points, 4 steps) on 16 vCPUs (Intel Xeon), summing to 4.0 min.", "r²SCAN+U single point with band energies, 2 runs (12 atoms, 192 k-points, spin-polarised): 23 s (bands at 38 k-points) and 52 s (bands at 79 k-points) on 16 vCPUs.", "r²SCAN+U single point with band energies (12 atoms, 32 k-points, bands at 12 k-points, spin-polarised): 49 s on 4 vCPUs (Intel Xeon).", "r²SCAN+U+SOC single point with band energies, 2 runs (12 atoms, 32 k-points): 73 s (bands at 12 k-points) and 5.6 min (with a search for the band edges over many further k-points) on 16 vCPUs (Intel Xeon).", "Together these used 4.4 vCPU-hours."]}}